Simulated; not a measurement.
{"formula": "Y2RhSe", "space_group": "Cmcm", "property": "relaxed structure and formation energy", "method": {"name": "r²SCAN", "program": "dft", "known_error": "On compounds other than oxides and halides in our tests, it missed measured formation enthalpies by 0.06 eV per atom and volumes by 1.6% on average. Its competing phases and elements may have used any of our builds. Put on one zero, their energies agreed within 0.13 meV per atom in nine of ten, but about one magnetic run in fifty ended in another state."}, "notes": ["A learned potential took the relaxation's first steps, and DFT finished it. No distortion of lower symmetry was looked for, except any that an order of spins or orbitals brings, so the crystal may be unstable against one.", "The hull is built from a list of measured and predicted phases of these elements, in the same method. Most of those were relaxed by a learned potential and then loosely by DFT, which in a few left the potential's cell as it was.", "In our tests the cohesive energies of 22 transition metals missed by 0.4 eV per atom on average, and a compound carries its elements' errors in proportion.", "The states at the Fermi level are averaged over about 0.1 eV.", "A label such as Y1 counts that element's sites, in the structure's order.", "The formation energy is relative to hcp Y (ferromagnetic in r²SCAN, unlike the real metal; the moments lower that metal by about 40 meV per Y atom), fcc Rh and trigonal Se.", "Our list of phases has no other structure of this formula, so none was compared."], "structure": {"cell": {"a": 3.927, "b": 22.395, "c": 4.173}, "sites": [["Y", "4c", 0, 0.0613, 0.25], ["Y", "4c", 0, 0.3292, 0.25], ["Rh", "4c", 0, 0.4551, 0.25], ["Se", "4c", 0, 0.1936, 0.25]], "relaxed_in": "r²SCAN", "before_relaxation": {"source": "a calculated one from the Alexandria database", "space_group": "Cmcm", "cell": {"a": 3.94, "b": 22.58, "c": 4.168}, "sites": [["Y", "4c", 0, 0.0631, 0.25], ["Y", "4c", 0, 0.3276, 0.25], ["Rh", "4c", 0, 0.4563, 0.25], ["Se", "4c", 0, 0.1939, 0.25]]}}, "values": {"formation_energy_eV_per_atom": -1.439, "energy_above_hull_meV_per_atom": 24, "cohesive_energy_eV_per_atom": 5.49, "band_gap_eV": 0.0, "states_at_fermi_level_per_eV_per_atom": 0.63, "unenhanced_sommerfeld_coefficient_mJ_per_K2_per_mol_of_atoms": 1.48, "density_g_per_cm3": 6.51, "volume_Å3_per_atom": 22.94, "magnetic_order": "none", "dimensions_of_bonding": 3, "is_polar": false, "nearest_neighbours_Å": {"Y–Rh": 2.82, "Y–Se": 2.91}, "neighbours": {"Y1": "6 Rh (4 at 2.89 and 2 at 3.08 Å), 1 Se at 2.96 Å and 2 Y at 3.45 Å", "Y2": "1 Rh at 2.82 Å and 5 Se (4 at 2.91 and 1 at 3.04 Å)", "Rh": "7 Y (1 at 2.82, 4 at 2.89 and 2 at 3.08 Å) and 2 Rh at 2.90 Å", "Se": "6 Y (4 at 2.91, 1 at 2.96 and 1 at 3.04 Å) [SeY₆ octahedron, angles 80 to 100°]"}, "lowest_mixture_of_other_formulas": [{"formula": "Y6RhSe5", "space_group": "C2/m", "share_of_atoms": 0.6, "formation_energy_eV_per_atom": -1.855, "structure_is_from": "Alexandria"}, {"formula": "YRh", "space_group": "Pm-3m", "share_of_atoms": 0.4, "formation_energy_eV_per_atom": -0.874, "structure_is_from": "the Materials Project"}], "energy_above_that_mixture_meV_per_atom": 24}, "notes_on_the_results": {"notes": ["Through its 1 Se, Y1 shares corners with 5 Y (Y–Se–Y 80 to 180°). Through its 5 Se, Y2 shares edges with 8 Y, and corners with 9 Y (Y–Se–Y 80 to 180°). That count leaves out Rh.", "No lower state came from starting with parallel or opposed spins."]}, "run_times": {"relaxation_and_ground_state": ["The learned potential PET-MAD, first guess at the structure, which DFT may not use (8 atoms): 14 s on 4 vCPUs (AMD EPYC).", "r²SCAN single point, 11 runs (8 atoms): from 8 s (288 k-points, light settings) to 23 s (243 k-points, spin-polarised, light settings) on 4 vCPUs (AMD EPYC), summing to 3.0 min.", "r²SCAN single point, 3 runs (16 atoms, spin-polarised, light settings): from 19 s to 27 s (both of those: 100 k-points) on 16 vCPUs (AMD EPYC), summing to 73 s.", "r²SCAN relaxation, 2 runs (8 atoms, 5 steps): 10 s (200 k-points) and 15 s (560 k-points) on 16 vCPUs (AMD EPYC).", "r²SCAN single point with band energies (8 atoms, 240 k-points, bands at 254 k-points): 13 s on 16 vCPUs (AMD EPYC).", "Together these used 42 vCPU-minutes."]}}